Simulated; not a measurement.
{"formula": "Zr5B2Te", "space_group": "I4/mcm", "property": "electric field gradients and quadrupole couplings", "method": {"name": "r²SCAN", "program": "dft", "known_error": "In our tests on 74 crystals, none a known magnet or with a U, 83 quadrupole couplings lay typically 10% from the measured ones, but small ones can be far off, and in four salts with nearly degenerate d orbitals Fe's Mössbauer splittings were mostly 1.6 to 3 times too large."}, "notes": ["The gradients are for atoms at rest. Vzz is the tensor's principal value of largest size. A coupling is the size of eQVzz/h, for the isotope's tabulated quadrupole moment Q (Stone, IAEA, INDC(NDS)-0833, 2021). A site's number counts its element's sites in the structure's order.", "Spin–orbit coupling is left out, which can move the gradients at and beside Te. In our tests it moved some heavy elements' by next to nothing, and Bi's in Bi₂Se₃ by over half.", "The gradients are those of the magnetic state, whose order, uneven filling of the orbitals or slight distortion can give a site a gradient or an asymmetry that the structure's symmetry forbids. Where it makes a site's atoms differ, the largest is given. An NQR line leaves out the hyperfine field of that order, which would split it."], "caution": "Some of these results are doubtful; see the notes after them.", "structure": {"cell": {"a": 6.714, "c": 12.785}, "sites": [["Zr", "4c", 0, 0, 0], ["Zr", "16l", 0.1701, 0.6701, 0.1282], ["B", "8h", 0.3919, 0.8919, 0], ["Te", "4a", 0, 0, 0.25]], "relaxed_in": "r²SCAN", "starting_structure": "a calculated one from the Alexandria database"}, "values": {"sites": {"Zr1": {"Vzz_1e21_V_per_m2": 15.1, "asymmetry": 0.0, "isotope": "91Zr", "quadrupole_coupling_size_MHz": 64.5, "highest_NQR_line_MHz": 19.3}, "Zr2": {"Vzz_1e21_V_per_m2": -5.87, "asymmetry": 0.08, "isotope": "91Zr", "quadrupole_coupling_size_MHz": 25.0, "highest_NQR_line_MHz": 7.49}, "B": {"Vzz_1e21_V_per_m2": 0.68, "asymmetry": 0.23, "Vzz_axis": "at right angles to c (towards a neighbouring B)", "isotope": "11B", "quadrupole_coupling_size_MHz": 0.671, "highest_NQR_line_MHz": 0.338}, "Te": {"Vzz_1e21_V_per_m2": 10.6, "asymmetry": 0.0}}}, "ground_state": {"method": "r²SCAN", "program": "dft", "energy_above_hull_meV_per_atom": 107, "magnetic_order": "ferromagnetic", "kind_of_order_is_decided_in_this_method": false}, "notes_on_the_results": {"notes": ["By Löwdin's projections, B's p orbital along the axis of Vzz holds 0.79 electrons, and the two across it 0.95 each on average. These counts move charge from anions to cations, so they compare only between sites with like neighbours, and to about 0.03 electron. In our tests an imbalance of under 0.2 electron followed the gradient poorly.", "At Zr1, Zr2 and Te, a coarser mesh of k-points may change the gradient by up to a quarter, or by 0.04 × 10²¹ V/m² where it is small.", "The remaining notes are on the crystal's structure and ground state.", "The magnetic order is undecided, since the lowest states are too close to rank with confidence. DFT often gives a metal weak moments that the real one lacks, so this one's may not be real."]}, "run_times": {"this_property": ["r²SCAN single point with electric field gradients, 2 runs (16 atoms, spin-polarised): 50 s (800 k-points) and 59 s (392 k-points) on 16 vCPUs (Intel Xeon).", "r²SCAN single point (16 atoms, 392 k-points, spin-polarised): 60 s on 16 vCPUs (Intel Xeon).", "Together these used 45 vCPU-minutes."]}}